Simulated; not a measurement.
{"formula": "SrCa2MnCl8", "space_group": "P2/m", "property": "Bader charges", "method": {"name": "r²SCAN+U+rVV10 (U = 1.7 eV on Mn), with Bader's analysis of the density", "program": "our DFT code", "known_error": "In our tests on over 100 crystals, our DFT code's and VASP's mean charges of an element differed by 0.01 e in the median, and by about 0.3 e at most, in perchlorates, where our DFT code's match a calculation with all the electrons."}, "notes": ["A Bader charge is not an oxidation state: in a salt it's usually smaller, and in an alloy it also counts how the atoms share the space.", "Our own script averages the atoms' charges, and gives any maximum of the density on a bond between two like atoms of a non-metal or metalloid to those atoms.", "The remaining notes are on the crystal's structure and ground state.", "In our tests on five chlorides and bromides, the gap in r²SCAN with a U was up to 1.5 eV too narrow.", "r²SCAN+U+rVV10 can choose the wrong magnetic order, or give one to a crystal that really has none."], "caution": "The crystal's structure or ground state is in some doubt; see the notes after the results.", "structure": {"cell": {"a": 6.139, "b": 8.23, "c": 6.409, "beta": 90.35}, "sites": [["Sr", "1a", 0, 0, 0], ["Ca", "2l", 0.5, 0.2607, 0.5], ["Mn", "1b", 0, 0.5, 0], ["Cl", "2m", 0.2676, 0, 0.6405], ["Cl", "2n", 0.2499, 0.5, 0.6726], ["Cl", "4o", 0.236, 0.2769, 0.156]], "relaxed_in": "r²SCAN+U+rVV10 (U = 1.7 eV on Mn)", "starting_structure": "a calculated one from the Alexandria database"}, "values": {"mean_charges_e": {"Sr": 1.64, "Ca": 1.61, "Mn": 1.48, "Cl": -0.79}, "mean_basin_volumes_Å3": {"Sr": 18.8, "Ca": 13.2, "Mn": 11.6, "Cl": 33.1}}, "ground_state": {"method": "r²SCAN+U+rVV10", "program": "our DFT code", "energy_above_hull_meV_per_atom": 39, "magnetic_order": "ferromagnetic", "kind_of_order_is_decided_in_this_method": false}, "notes_on_the_results": {"notes": ["The remaining notes are on the crystal's structure and ground state.", "The magnetic order is undecided, since the lowest states are too close to rank with confidence.", "The gap depends on the order: in r²SCAN+U+rVV10 and on the same k-points, another state, with opposed spins and no net moment, has a gap that is 0.13 eV wider."]}, "run_times": {"this_property": ["Our DFT code, r²SCAN+U+rVV10 single point with Bader charges (12 atoms, 108 k-points, spin-polarised): 43 s on 16 vCPUs (Intel Xeon)."]}}